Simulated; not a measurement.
{"formula": "ScB12", "space_group": "Fm-3m", "property": "surface energy and work function", "of": {"face": "(1 0 0)", "terminations": ["ScB4, with 4 B at 1.25 Å beneath it as cut", "4 B, with 4 B at 1.19 Å beneath it as cut"]}, "method": {"name": "r²SCAN on a slab", "program": "dft", "known_error": "In our r²SCAN tests, work functions were 0.2 eV too low on average and up to 0.7 (37 faces of 16 crystals), and five elements' mean surface energies within 21% of measurement; compounds' are untested."}, "notes": ["The surface stress is rough: in our test on one face of a metal, it went from 0.8 to 1.9 N/m with the mesh and the thickness.", "The cut breaks 29.2 B–B (1.77 Å) and 29.2 Sc–B (2.75 Å) bonds per nm², for the two new faces together.", "The slab's two sides differ, so its energy and stress are their means, and any pair of numbers is in the order of the terminations.", "The slab is bare and stoichiometric. A learned potential (PET-OMat) chose its cut and starting positions, from which r²SCAN relaxed it, with its middle held. A reconstruction may have been missed, and no other thickness was tried."], "values": {"mean_surface_energy_J_per_m2": 2.55, "work_function_eV": [4.11, 5.07], "mean_tensile_surface_stress_averaged_over_directions_N_per_m": 2.0, "outer_atoms_move_out_from_slab_middle_A": [{"Sc": -0.27, "B": {"least": -0.18, "greatest": 0.1}}, {"B": -0.21}]}, "structure": {"cell": {"a": 7.4}, "sites": [["Sc", "4a", 0, 0, 0], ["B", "48i", 0.5, 0.1693, 0.1693]], "relaxed_in": "r²SCAN", "starting_structure": "a measured one from the Crystallography Open Database", "slab": {"atoms": 39, "thickness_A": 11.1, "surface_cell": {"a": 5.23, "b": 5.23, "gamma": 90.0}}}, "ground_state": {"method": "r²SCAN", "program": "dft", "energy_above_hull_meV_per_atom": 0, "magnetic_order": "none"}, "notes_on_the_results": {"notes": ["Relaxing forms new B–B bonds of 1.66 Å in place of severed ones."]}, "run_times": {"this_property": ["The learned potential PET-OMat, first guess at the structure, which DFT may not use (13 atoms): 7 s on 4 vCPUs (AMD EPYC).", "The learned potential PET-OMat, screening and relaxations of candidate slabs, 3 runs (at most 112 atoms): from 99 s (1 face) to 5.8 min (7 faces) on 16 vCPUs, summing to 9.7 min.", "r²SCAN relaxation in a fixed cell, 3 runs (cell with vacuum): from 30 s (39 atoms, 49 k-points, 5 steps) to 3.8 min (104 atoms, 21 k-points, 7 steps) on 16 vCPUs, summing to 5.8 min.", "r²SCAN single point, 4 runs: from 14 s (39 atoms, 121 k-points, cell with vacuum) to 79 s (104 atoms, 44 k-points, cell with vacuum) on 16 vCPUs (AMD EPYC), summing to 2.5 min.", "r²SCAN single point, 2 runs (13 atoms): 31 s (1,936 k-points) and 36 s (2,178 k-points) on 4 vCPUs (AMD EPYC).", "Together these used 4.9 vCPU-hours.", "These runs were for 3 cuts of its faces together."]}}